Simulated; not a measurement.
{"formula": "GaAlO3", "space_group": "Pna2_1", "property": "surface energy and band edges", "of": {"face": "(0 0 1)", "terminations": ["Al, with O at 0.55 Å beneath it as cut", "Ga, with O at 0.79 Å beneath it as cut"]}, "method": {"name": "r²SCAN on a slab, with HSE06 for the band edges that are marked so", "program": "dft", "known_error": "We haven't tested such a face's values against measurement."}, "notes": ["The surface stress is rough: in our test on one face of a metal, it went from 0.8 to 1.9 N/m with the mesh and the thickness.", "The cut breaks 14.3 Ga–O (2.04 to 2.37 Å) and 4.8 Al–O (1.78 Å) bonds per nm², for the two new faces together.", "The slab's two sides differ, so its energy and stress are their means, and any pair of numbers is in the order of the terminations.", "The slab is bare and stoichiometric. A learned potential (PET-OMat) chose its cut and starting positions, from which r²SCAN relaxed it, with its middle held. A reconstruction may have been missed.", "The remaining notes are on the crystal's structure and ground state.", "The gap in r²SCAN is typically 20 to 30% too narrow, by our tests."], "caution": "Some of these results are doubtful; see the notes after them.", "structure": {"cell": {"a": 4.931, "b": 8.504, "c": 9.164}, "sites": [["Ga", "4a", 0.1726, 0.032, 0], ["Ga", "4a", 0.19, 0.3516, 0.2147], ["Al", "4a", 0.171, 0.3457, 0.7979], ["Al", "4a", 0.1863, 0.6634, 0.9933], ["O", "4a", 0.0064, 0.173, 0.8577], ["O", "4a", 0.009, 0.4894, 0.3686], ["O", "4a", 0.0236, 0.824, 0.8801], ["O", "4a", 0.1439, 0.3354, 0.604], ["O", "4a", 0.1572, 0.6706, 0.629], ["O", "4a", 0.1568, 0.0072, 0.5977]], "relaxed_in": "r²SCAN", "starting_structure": "a calculated one from the Materials Project", "slab": {"atoms": 120, "thickness_A": 27.5, "surface_cell": {"a": 4.93, "b": 8.5, "gamma": 90.0}}}, "values": {"mean_surface_energy_J_per_m2": 1.89, "ionisation_energy_eV": null, "electron_affinity_eV": null, "mean_tensile_surface_stress_averaged_over_directions_N_per_m": -3.7, "outer_atoms_move_out_from_slab_middle_A": [{"Al": -0.95}, {"Ga": -0.4}]}, "ground_state": {"method": "r²SCAN", "program": "dft", "energy_above_hull_meV_per_atom": 27, "magnetic_order": "none"}, "notes_on_the_results": {"notes": ["Once relaxed, the slab seems to have an electric field inside, which tilts its levels from one face to the other. So its levels are unreliable, and aren't given as values.", "The slab has no gap, because its faces have states of their own or charge passes between them. Moments or a larger reconstruction could open a gap and lower the energy."]}, "run_times": {"this_property": ["The learned potential PET-OMat, first guess at the structure, which DFT may not use (40 atoms): 15 s on 4 vCPUs (AMD EPYC).", "The learned potential PET-OMat, screening and relaxations of candidate slabs, 5 runs: from 78 s (at most 128 atoms, 1 face) to 10 min (at most 128 atoms, 9 faces) on 16 vCPUs, summing to 25 min.", "r²SCAN single point, 15 runs: from 18 s (80 atoms, 6 k-points, cell with vacuum) to 3.4 min (120 atoms, 77 k-points, cell with vacuum) on 16 vCPUs (AMD EPYC), summing to 21 min.", "r²SCAN single point, 4 runs (40 atoms): from 28 s to 32 s (both of those: 45 k-points) on 4 vCPUs (AMD EPYC), summing to 2.0 min.", "r²SCAN relaxation in a fixed cell, 7 runs (cell with vacuum): from 32 s (80 atoms, 8 k-points, 5 steps) to 3.4 min (120 atoms, 40 k-points, 5 steps) on 16 vCPUs, summing to 10 min.", "r²SCAN single point with band energies, 2 runs (cell with vacuum): 96 s (120 atoms, 15 k-points, bands at 18 k-points) and 5.3 min (200 atoms, 9 k-points, bands at 17 k-points) on 16 vCPUs (AMD EPYC).", "r²SCAN single point with band energies, 2 runs (40 atoms, bands at 1 k-point): 21 s (16 k-points) and 29 s (45 k-points) on 4 vCPUs (AMD EPYC).", "HSE06 single point, 4 runs: from 33 s (40 atoms, 16 k-points) to 4.3 min (80 atoms, 15 k-points, cell with vacuum) on 16 vCPUs (AMD EPYC), summing to 8.9 min.", "Together these used 19 vCPU-hours.", "These runs were for 4 cuts of its faces together."]}}